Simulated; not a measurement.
{"formula": "YSc2S4", "space_group": "Cmcm", "property": "orbital make-up of the electronic states", "method": {"name": "r²SCAN, with Löwdin's projections of the states", "program": "our DFT code", "known_error": "In our tests on 61 crystals, our DFT code and VASP agreed within 0.05 eV on a centre and 1 point on a share nine times in ten, but another choice of orbitals often changes a share by 10 to 60% of itself, and typically moves a centre by 0.1 eV, or by 0.3 for an early metal's d and 0.7 for a metal's p."}, "notes": ["Our DFT code projects the states on free atoms' orbitals, made orthogonal by Löwdin's method, and our own script averages over energy, so counts and shares are approximate.", "A shell's centre is the mean energy of the middle 80% of its filled states, over all its element's atoms, and its marks are the means around their 10% and 90% points. Its count includes its share of the bonds, so a formally empty shell has one too.", "Energies are from the Fermi level, and states are counted down to −17 eV. A shell may have gaps between its marks, so its centre is a mean and needn't be a level. Weight in a distant band can pull a mark far out, and the centre too.", "Densities of states are of both spins, and are converged to about 5%, except beside narrow peaks and in dips. Those at the Fermi level are averaged over about 0.1 eV, so beside a steep edge they take in its tail.", "The rest of the states lies in shells that aren't named, such as most elements' outer s, or in no orbital, as between the atoms. Most metals' empty p shells aren't projected on, so their neighbours' counts and shares take in part of that weight.", "The d shells of Y and Sc are wide enough to take in part of the neighbours' states, so their weight in the filled states and at the Fermi level can be too high."], "values": {"filled_shells": {"Y 4d": {"electrons_per_atom": 1.8, "centre_eV": null, "lower_mark_eV": null, "upper_mark_eV": -2.6}, "Sc 3d": {"electrons_per_atom": 1.7, "centre_eV": null, "lower_mark_eV": null, "upper_mark_eV": -0.5}, "S 3p": {"electrons_per_atom": 4.8, "centre_eV": -4.84, "lower_mark_eV": -6.4, "upper_mark_eV": -3.5}}, "states_at_the_fermi_level_per_eV_per_atom": 0.41, "mean_states_per_eV_per_atom_in_ranges_from_the_fermi_level": {"−1.5 to 0 eV": 0.096, "−0.3 to 0 eV": 0.18, "0 to 0.3 eV": 0.61, "0 to 1.5 eV": 1.02}, "shares_at_the_fermi_level_percent": {"Sc 3d": 73, "Y 4d": 11, "S 3p": 8, "the rest": 8}, "states_at_the_fermi_level_per_eV_per_atom_of_its_element": {"Y 4d": 0.32, "Sc 3d": 1.05, "S 3p": 0.054}}, "structure": {"cell": {"a": 3.686, "b": 12.179, "c": 12.655}, "sites": [["Y", "4c", 0, 0.1228, 0.25], ["Sc", "8f", 0, 0.3718, 0.0653], ["S", "4a", 0, 0, 0], ["S", "4c", 0, 0.458, 0.25], ["S", "8f", 0, 0.2727, 0.6178]], "relaxed_in": "r²SCAN", "starting_structure": "a calculated one from the Alexandria database"}, "ground_state": {"method": "r²SCAN", "program": "our DFT code", "energy_above_hull_meV_per_atom": 19, "magnetic_order": "none"}, "notes_on_the_results": {"notes": ["Part of Y 4d lies far down, among the s bands, which pull its lower mark down to −14.0 eV, and can pull its centre too, which comes out at −5.82 eV, so neither is given as a value.", "Part of Sc 3d lies far down, among the s bands, which pull its lower mark down to −10.7 eV, and can pull its centre too, which comes out at −4.42 eV, so neither is given as a value.", "Within 1.5 eV of the Fermi level the density of states, per eV and atom and averaged over about 0.1 eV, is highest (1.63) at the upper end of that range. Within 1.5 eV of the Fermi level it is lowest (0.007) at the lower end of that range."]}, "run_times": {"this_property": ["Our DFT code, r²SCAN single point with density of states (14 atoms, 300 k-points, 2,166-point k-mesh for the density of states): 62 s on 16 vCPUs (AMD EPYC)."]}}